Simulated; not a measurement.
{"formula": "Cu3N", "space_group": "Pm-3m", "property": "the electronic and static permittivities, Born charges and optical vibrations at Γ", "method": {"name": "the dielectric response, starting from the crystal as relaxed in B3LYP", "program": "our DFT code", "run_in": "B3LYP", "as_run": ["Our DFT code calculated the response to a field and the vibrations at Γ by perturbation theory in B3LYP, for the relaxed crystal."], "by_quantity": ["birefringence: B3LYP, of the electrons alone, at long wavelengths; in size", "refractive index: B3LYP, of the electrons alone, at long wavelengths"], "in_general": "Perturbation theory gives the electronic permittivity and, except in most magnets, the Born charges. Where it can't take the ground state's functional, another stands in. Harmonic vibrations give the ions' part. Against measurements, r²SCAN's electronic permittivity was typically 5% off (HSE06's 2%), at worst 31% high or 66% low, and the top frequency 3%. Across 120 crystals, r²SCAN's static permittivity was typically 4% off below 20, and 21% above. Our DFT code gives the electrons' response and force constants. A repeat uses VASP. Our own scripts take slopes where runs give only forces or Berry phases, impose symmetry and sum rules, find the modes, and apply Gonze and Lee's formulas."}, "notes": ["Our DFT code calculated the response to a field and the vibrations at Γ by perturbation theory in B3LYP, for the relaxed crystal."], "structure": {"cell": {"a": 3.87}, "sites": [["Cu", "3c", 0, 0.5, 0.5], ["N", "1b", 0.5, 0.5, 0.5]], "relaxed_in": "B3LYP", "starting_structure": "a measured one from the Crystallography Open Database"}, "values": {"electronic_permittivity": 7.34, "static_permittivity": 7.8, "refractive_index": 2.71, "birefringence": 0, "lowest_optical_vibration_at_Γ_in_cm⁻¹": 97, "highest_vibration_at_Γ_without_the_longitudinal_shift_in_cm⁻¹": 615, "highest_vibration_at_Γ_with_the_longitudinal_shift_in_cm⁻¹": 633}, "notes_on_the_results": {"notes": ["Electronic permittivity ε∞, with the ions held: 7.34. Well below the gap and above the vibrations, the mean gives a refractive index of 2.710.", "Born charges in e, as means over directions: Cu +0.50 (principal values +0.02, +0.02 and +1.46), N −1.50.", "Static permittivity, with the ions free and the cell held: 7.78. Of the 0.44 that the ions add to the mean, 0.44 comes from the vibration at 615 cm⁻¹ (kinetic energy 84% N and 16% Cu). The polar vibrations' mean frequency, weighted by what each adds and taken over inverse squares, is 615 cm⁻¹. That leaves out those under 615 cm⁻¹, which together add under 0.01.", "Optical vibrations at Γ, without the longitudinal shift, in cm⁻¹: 97 (×3), 164* (×3), 615* (×3). Those marked * are infrared-active. The lowest one's kinetic energy is 100% Cu, and the highest one's 84% N and 16% Cu. With the field that a long polar wave brings, the highest frequency in any direction is 633 cm⁻¹."]}, "run_times": {"this_calculation": ["Our DFT code, B3LYP DFPT Γ-point phonons with their ground state (4 atoms, 500 k-points): 2.3 min on 16 vCPUs (AMD EPYC).", "Our DFT code, B3LYP single point (4 atoms, 128 k-points): 4 s on 16 vCPUs (AMD EPYC).", "Our DFT code, B3LYP DFPT permittivity and Born charges with their ground state (4 atoms, 128 k-points): 27 s on 16 vCPUs (Intel Xeon).", "Our DFT code, B3LYP DFPT permittivity and Born charges with their ground state (4 atoms, 9×9×9 k-mesh): 39 s on 32 vCPUs (AMD EPYC).", "Together these used 65 vCPU-minutes."]}}